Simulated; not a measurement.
{"material": "amorphous SiO₂/largely crystalline HfO₂ with an oxide layer of 75% Ta and 25% Mg", "family": "dipole layers between amorphous silica and largely crystalline hafnia", "design": {"dopant": "Mg", "codopant": "Ta", "share": 75}, "added_cations_1e14_per_cm2": {"Mg": 1.81, "Ta": 5.44}, "method": "Learned potentials made this structure. NEP89 quenched the two films, and PET-MAD relaxed them, and then, with every mass set to 25 u, melted the middle of the stack at 5000 K, held it at 3200 K for 4.5 ps, cooled it to 1400 K in 9 ps and then to 100 K, and relaxed it. r²SCAN at 500 eV (PAW, Γ point, dipole correction) then relaxed it for up to 12 steps, towards 0.12 eV/Å. Atoms tagged 0 stayed where the potentials put them, and those tagged 2 moved as one body. The undoped stacks' and crystalline oxides' values were calculated beforehand in the DFT code, with the same PAW files. A threshold shift is the vacuum step of a blank, which is the same stack with a layer of HfO₂, less this stack's.", "check_against_measurements": "This method missed its check: for six elements, differences between mean shifts were 0.32 V off, where 0.25 was allowed and predicting no change gives 0.44. That supports a large change's direction, and not its size. The other quantities are unchecked.", "limits": "There is no silicon channel, gate metal or fixed charge, and the layer was put at the interface by hand. The potentials have no explicit long-range electrostatics. PET-MAD's energies favour large dipoles more than r²SCAN's do, so it probably exaggerates differences between layers. The slab's free faces can set its gap. The melt's height is fixed by an assumed volume for each oxide, which the added thickness mostly repeats.", "note": "This is one small glass. Its step scatters from glass to glass by 0.6 to 1.2 V, depending on the layer, so only the mean of many is a prediction. A state's shares are as the DFT code divides it among the atoms, and another division would give other shares.", "zero_of_the_shifts": "The blank only adds HfO₂ to HfO₂, which should shift nothing, yet its vacuum step lies 0.26 ± 0.05 V from that of the stack with no layer, for an unknown cause. So the zero of these shifts is unsure by about that much, and those from the blank were mostly more negative than the measured ones. This layer's mean shift is negative from the blank and positive from the stack with no layer, so the calculation doesn't show which way it moves a threshold.", "threshold_shift_of_all_cells_V": {"mean": -0.148, "standard_error": 0.067, "cells": 127, "mean_from_the_stack_with_no_layer": 0.116}, "r2SCAN": {"vacuum_step_hafnia_less_silica_eV": -1.695, "slab_gap_eV": 4.156, "highest_filled_state_shares": {"Si": 0.0, "O": 0.94, "Hf": 0.04, "Ta": 0.01, "Mg": 0.0}, "lowest_empty_state_shares": {"Si": 0.01, "O": 0.37, "Hf": 0.2, "Ta": 0.41, "Mg": 0.0}, "threshold_shift_V": 0.001, "largest_force_left_eV_per_angstrom": 0.089, "dopants": {"Mg": {"effective_coordination_number": 3.72, "oxygen_bond_angstrom": 2.01, "share_of_its_oxygens_on_Si": 0.5, "share_of_its_oxygens_on_Hf": 0.5}, "Ta": {"effective_coordination_number": 4.8, "oxygen_bond_angstrom": 1.926, "share_of_its_oxygens_on_Si": 0.33, "share_of_its_oxygens_on_Hf": 0.63}}, "Si_O_Si_bridges": 41, "oxygens_on_one_Si": 14, "O_O_bonds": 0}, "structure_from_the_learned_potentials": {"cell_angstrom": [10.5, 10.5, 29.0], "elements": "Si O O O O O Si O O O O O Si Si O Si O O O Si O O O Si O Si Si Si O O Si Si O Si Si Si O O O Si Si O Si O O Si O O O O O Si O Si O O O O Si O Si O Si O O O O O O O O O O O O O O O Hf Hf O O O O O Hf Hf Hf Hf O O O O O O O Hf O Hf Hf O Hf O Hf Hf O O O O O Hf O O O O O O Hf O O O Hf O O Hf Hf O Hf O O Hf O Hf Hf O Hf O O O O O O Hf Hf O O O Ta O Mg Ta O Mg O O O O O O O O Ta O Ta Ta Ta O O O", "tags": "1101111100111111100001001000011101100010000010000010101010100010111001111112221212212121112122112122222122211121121221121211111222122122111222111111111111111111111111111", "positions_angstrom": [[8.158, 1.551, 15.123], [0.38, 7.139, 12.046], [5.498, 1.942, 7.614], [4.936, 8.124, 14.337], [0.718, 2.799, 12.408], [3.65, 8.053, 9.615], [2.559, 6.934, 9.206], [1.833, 0.384, 14.504], [8.62, 5.064, 6.514], [3.021, 6.167, 7.82], [3.097, 0.861, 12.2], [9.772, 4.339, 10.807], [5.008, 8.517, 10.361], [10.061, 2.818, 11.275], [2.864, 7.6, 12.613], [9.338, 7.484, 12.445], [5.31, 7.656, 11.693], [2.45, 4.68, 5.611], [6.457, 4.384, 7.843], [3.416, 8.642, 6.075], [3.221, 0.674, 7.254], [8.255, 5.741, 9.074], [1.993, 8.897, 6.871], [6.089, 3.212, 6.792], [9.1, 6.977, 14.014], [8.752, 9.887, 7.136], [2.376, 6.126, 6.306], [6.188, 8.374, 7.626], [5.011, 3.895, 5.788], [3.723, 1.605, 9.715], [1.837, 6.487, 11.999], [4.267, 0.979, 11.101], [9.232, 0.253, 5.837], [8.4, 5.215, 10.596], [1.538, 3.728, 13.481], [0.744, 7.982, 7.398], [3.233, 3.182, 7.607], [9.786, 8.64, 7.309], [1.107, 7.623, 8.926], [7.53, 5.58, 7.63], [8.826, 3.444, 6.416], [0.48, 1.343, 7.454], [0.002, 1.269, 5.895], [3.533, 9.895, 5.045], [2.323, 6.024, 10.506], [3.462, 3.5, 6.008], [7.404, 2.807, 5.944], [4.726, 8.61, 7.008], [8.807, 0.345, 8.456], [3.287, 2.171, 5.101], [4.477, 5.753, 13.4], [3.953, 1.818, 8.156], [0.266, 1.735, 16.518], [2.821, 0.724, 5.648], [1.917, 5.106, 12.795], [9.991, 2.781, 5.488], [5.441, 1.975, 11.625], [9.069, 2.975, 7.958], [4.42, 7.292, 13.016], [6.768, 6.92, 7.208], [9.789, 1.638, 8.515], [0.836, 6.633, 6.468], [3.069, 1.206, 13.794], [7.237, 9.408, 6.962], [4.922, 10.057, 10.812], [10.414, 1.902, 9.979], [0.817, 4.115, 14.84], [3.229, 7.18, 5.394], [1.272, 0.677, 5.134], [8.405, 6.504, 11.545], [6.241, 3.926, 13.674], [6.176, 8.442, 9.242], [9.184, 3.305, 18.172], [9.122, 5.39, 20.246], [9.045, 1.885, 20.296], [10.103, 5.401, 23.906], [2.046, 5.407, 23.945], [7.614, 3.659, 22.137], [4.964, 0.25, 19.858], [0.898, 0.151, 23.526], [0.986, 8.847, 19.948], [10.141, 3.65, 21.948], [2.047, 8.9, 23.945], [6.437, 1.846, 20.29], [4.848, 5.413, 23.887], [10.282, 0.094, 19.789], [3.479, 8.906, 22.411], [10.327, 3.704, 19.787], [2.631, 2.088, 18.506], [3.829, 8.858, 20.284], [4.85, 1.912, 23.889], [8.949, 8.827, 20.25], [10.14, 7.153, 21.949], [4.889, 7.158, 21.928], [5.966, 6.037, 15.927], [5.747, 5.442, 20.25], [8.731, 5.408, 22.433], [6.694, 3.782, 18.392], [8.731, 1.909, 22.433], [0.899, 7.153, 23.528], [7.616, 7.16, 22.138], [6.139, 0.161, 23.52], [4.848, 8.91, 23.885], [2.512, 8.721, 18.566], [0.9, 3.652, 23.528], [2.36, 0.153, 22.127], [4.888, 3.656, 21.932], [6.382, 7.263, 18.097], [8.777, 3.016, 15.054], [1.154, 5.327, 19.881], [6.141, 3.66, 23.52], [5.435, 3.066, 15.921], [8.787, 0.132, 18.362], [7.288, 5.41, 23.95], [3.761, 1.975, 20.307], [2.363, 3.656, 22.13], [10.104, 8.909, 23.905], [7.64, 1.983, 18.602], [1.216, 3.847, 17.868], [2.05, 1.902, 23.945], [5.508, 1.34, 18.188], [6.141, 7.16, 23.517], [1.304, 6.996, 17.969], [6.311, 9.206, 19.712], [5.265, 7.287, 19.85], [4.785, 4.734, 15.06], [9.062, 5.508, 16.454], [3.48, 1.905, 22.413], [7.291, 1.912, 23.955], [7.613, 0.162, 22.139], [5.329, 3.555, 19.852], [7.288, 8.912, 23.951], [3.479, 5.408, 22.413], [7.851, 8.826, 18.442], [2.36, 7.156, 22.126], [8.731, 8.911, 22.431], [3.54, 6.633, 19.116], [9.314, 0.376, 14.844], [1.094, 9.997, 17.601], [4.887, 0.159, 21.932], [10.108, 1.902, 23.901], [10.139, 0.149, 21.946], [10.402, 7.009, 19.753], [10.131, 3.689, 16.333], [3.811, 8.119, 17.011], [8.76, 2.081, 11.951], [8.99, 9.007, 12.289], [2.435, 5.421, 18.047], [9.279, 7.477, 18.085], [7.193, 5.426, 17.468], [0.551, 0.041, 15.852], [5.726, 9.847, 16.489], [8.754, 0.23, 12.865], [7.343, 1.384, 16.497], [7.247, 1.312, 13.768], [7.248, 4.162, 11.083], [3.277, 0.11, 18.703], [3.227, 5.251, 16.365], [0.967, 1.785, 19.606], [0.084, 8.607, 15.648], [7.696, 8.301, 16.205], [9.234, 7.334, 15.845], [3.3, 1.658, 16.668], [6.877, 2.841, 12.425], [5.104, 1.279, 16.252], [5.443, 8.034, 16.174], [2.882, 2.852, 13.879], [3.622, 3.924, 18.772], [4.461, 0.789, 14.461]]}, "structure_after_r2SCAN": {"cell_angstrom": [10.5, 10.5, 29.0], "elements": "Si O O O O O Si O O O O O Si Si O Si O O O Si O O O Si O Si Si Si O O Si Si O Si Si Si O O O Si Si O Si O O Si O O O O O Si O Si O O O O Si O Si O Si O O O O O O O O O O O O O O O Hf Hf O O O O O Hf Hf Hf Hf O O O O O O O Hf O Hf Hf O Hf O Hf Hf O O O O O Hf O O O O O O Hf O O O Hf O O Hf Hf O Hf O O Hf O Hf Hf O Hf O O O O O O Hf Hf O O O Ta O Mg Ta O Mg O O O O O O O O Ta O Ta Ta Ta O O O", "tags": "1101111100111111100001001000011101100010000010000010101010100010111001111112221212212121112122112122222122211121121221121211111222122122111222111111111111111111111111111", "positions_angstrom": [[8.099, 1.482, 15.048], [0.383, 7.031, 11.99], [5.498, 1.942, 7.614], [4.913, 8.041, 14.302], [0.654, 2.737, 12.428], [3.629, 8.068, 9.612], [2.559, 6.932, 9.199], [1.751, 0.305, 14.461], [8.62, 5.064, 6.514], [3.021, 6.167, 7.82], [3.018, 0.798, 12.161], [9.75, 4.299, 10.809], [4.993, 8.516, 10.348], [10.027, 2.778, 11.27], [2.854, 7.517, 12.612], [9.359, 7.409, 12.41], [5.302, 7.636, 11.664], [2.45, 4.68, 5.611], [6.457, 4.384, 7.843], [3.416, 8.642, 6.075], [3.221, 0.674, 7.254], [8.254, 5.731, 9.075], [1.993, 8.897, 6.871], [6.089, 3.212, 6.792], [9.166, 6.923, 13.984], [8.752, 9.887, 7.136], [2.376, 6.126, 6.306], [6.188, 8.374, 7.626], [5.011, 3.895, 5.788], [3.701, 1.589, 9.706], [1.848, 6.405, 11.964], [4.216, 0.956, 11.096], [9.232, 0.253, 5.837], [8.375, 5.169, 10.584], [1.514, 3.671, 13.457], [0.744, 7.982, 7.398], [3.233, 3.182, 7.607], [9.786, 8.64, 7.309], [1.106, 7.616, 8.924], [7.53, 5.58, 7.63], [8.826, 3.444, 6.416], [0.48, 1.343, 7.454], [0.002, 1.269, 5.895], [3.533, 9.895, 5.045], [2.353, 5.984, 10.471], [3.462, 3.5, 6.008], [7.404, 2.807, 5.944], [4.726, 8.61, 7.008], [8.807, 0.345, 8.456], [3.287, 2.171, 5.101], [4.504, 5.668, 13.307], [3.953, 1.818, 8.156], [0.219, 1.703, 16.466], [2.821, 0.724, 5.648], [1.956, 5.006, 12.728], [9.991, 2.781, 5.488], [5.347, 1.977, 11.657], [9.069, 2.975, 7.958], [4.419, 7.219, 12.97], [6.768, 6.92, 7.208], [9.789, 1.638, 8.515], [0.836, 6.633, 6.468], [2.998, 1.115, 13.759], [7.237, 9.408, 6.962], [4.917, 10.054, 10.815], [10.415, 1.876, 9.98], [0.787, 4.126, 14.794], [3.229, 7.18, 5.394], [1.272, 0.677, 5.134], [8.377, 6.434, 11.563], [6.308, 3.894, 13.669], [6.169, 8.446, 9.24], [9.114, 3.25, 18.072], [9.047, 5.325, 20.142], [8.98, 1.815, 20.179], [10.044, 5.335, 23.798], [1.987, 5.341, 23.837], [7.555, 3.593, 22.029], [4.904, 0.182, 19.76], [0.839, 0.086, 23.418], [0.934, 8.745, 19.906], [10.082, 3.585, 21.84], [1.988, 8.835, 23.837], [6.369, 1.784, 20.194], [4.789, 5.347, 23.779], [10.244, 0.016, 19.635], [3.42, 8.84, 22.302], [10.257, 3.634, 19.686], [2.549, 2.02, 18.42], [3.764, 8.794, 20.185], [4.79, 1.846, 23.78], [8.884, 8.781, 20.136], [10.081, 7.087, 21.841], [4.83, 7.092, 21.82], [5.928, 5.961, 15.877], [5.655, 5.379, 20.125], [8.672, 5.343, 22.325], [6.619, 3.714, 18.29], [8.672, 1.843, 22.324], [0.84, 7.088, 23.419], [7.557, 7.095, 22.029], [6.08, 0.095, 23.412], [4.789, 8.844, 23.776], [2.429, 8.667, 18.511], [0.841, 3.587, 23.419], [2.301, 0.087, 22.019], [4.829, 3.59, 21.824], [6.318, 7.208, 18.007], [8.759, 2.929, 14.947], [1.082, 5.266, 19.782], [6.082, 3.594, 23.412], [5.338, 2.978, 15.809], [8.711, 0.072, 18.234], [7.229, 5.345, 23.842], [3.693, 1.907, 20.202], [2.304, 3.59, 22.022], [10.044, 8.843, 23.796], [7.578, 1.928, 18.51], [1.145, 3.789, 17.769], [1.991, 1.836, 23.837], [5.438, 1.284, 18.103], [6.082, 7.095, 23.409], [1.226, 6.937, 17.852], [6.242, 9.137, 19.63], [5.179, 7.221, 19.745], [4.763, 4.682, 14.989], [9.003, 5.438, 16.4], [3.421, 1.84, 22.305], [7.232, 1.846, 23.847], [7.554, 0.096, 22.03], [5.252, 3.485, 19.744], [7.229, 8.846, 23.843], [3.42, 5.342, 22.304], [7.772, 8.789, 18.356], [2.301, 7.09, 22.018], [8.672, 8.846, 22.323], [3.438, 6.577, 19.046], [9.264, 0.308, 14.806], [0.923, 10.02, 17.673], [4.828, 0.093, 21.824], [10.049, 1.837, 23.793], [10.08, 0.083, 21.838], [10.334, 6.938, 19.662], [10.067, 3.647, 16.239], [3.776, 8.098, 16.972], [8.714, 2.031, 11.911], [9.029, 8.936, 12.24], [2.362, 5.36, 17.946], [9.192, 7.416, 18.011], [7.156, 5.372, 17.418], [0.475, 0.003, 15.826], [5.748, 9.775, 16.472], [8.7, 0.148, 12.8], [7.274, 1.358, 16.412], [7.192, 1.218, 13.702], [7.215, 4.106, 11.024], [3.209, 0.04, 18.614], [3.192, 5.218, 16.281], [0.904, 1.744, 19.54], [0.071, 8.572, 15.696], [7.662, 8.209, 16.083], [9.226, 7.269, 15.819], [3.231, 1.566, 16.594], [6.844, 2.803, 12.388], [5.037, 1.197, 16.173], [5.412, 7.968, 16.138], [2.826, 2.76, 13.873], [3.537, 3.86, 18.68], [4.386, 0.646, 14.408]]}, "run_times": ["melt and quench of 2 cells with the learned potential PET-MAD, 64 runs (169 atoms): 2,224 to 4,476 s each on 4 vCPUs (AMD EPYC, Intel Xeon).", "r²SCAN relaxation, 128 runs (169 atoms): 119 to 1,225 s each on 16 vCPUs (AMD EPYC, Intel Xeon).", "HSE06 single point, 4 runs (169 atoms): 440 to 830 s each on 16 vCPUs (AMD EPYC, Intel Xeon)."]}